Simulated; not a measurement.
{"formula": "Ag3SbO4", "space_group": "P4_122", "property": "Seebeck coefficient against doping and temperature", "of": {"carriers": "electrons"}, "method": {"name": "Boltzmann equation at a constant relaxation time, on HSE06's bands with spin–orbit coupling, as our own script fitted them to its levels and r²SCAN's", "program": "The DFT code and BoltzTraP2 26.3.1", "known_error": "In our tests on 16 doped crystals with gaps under 1 eV in r²SCAN, it missed 66 measured coefficients by 20 μV/K in the median, and nine in ten by under 70. Our checks add no k-points between the lines that a note describes, so a value can occasionally be off by several times what they show, above all where many bands cross near an edge, as in a supercell."}, "notes": ["Each mass is that of one parabolic band with as many electrons and the same conductivity or Seebeck coefficient. Those are of the electrons alone, and count the undoped crystal's own among them.", "The values without an axis are for grains of all orientations side by side.", "While one sign of carrier conducts, the coefficient depends on how the relaxation time changes with energy, and not on its length. The second set of values has scattering in proportion to the density of states, which in doped crystals missed measurements by more, nearly always falling short, and sometimes had the wrong sign.", "The highest power factor is sought among the dopings of 10¹⁷ to 10²¹ per cm³ that give the coefficient the carriers' own sign, and leave the Fermi level within 0.5 eV of the gap.", "Doping only moves the Fermi level in the static crystal's bands, which is crude at 10²¹ per cm³. Phonon drag and polarons are left out, and whether the crystal can be so doped or so heated isn't calculated.", "The remaining notes are on the crystal's structure and ground state.", "r²SCAN puts Cu's and Ag's filled d levels too high, so such a compound's gap is typically 0.8 to 1.5 eV too narrow, and can close."], "values": {"net_doping_per_cm3": [1e+18, 1e+19, 1e+20, 1e+21], "seebeck_coefficient_microvolt_per_K": {"300 K": [-359, -174, -50, null], "600 K": [-450, -257, -95, null], "900 K": [-495, -308, -132, null]}, "seebeck_coefficient_with_scattering_by_density_of_states_microvolt_per_K": {"300 K": [-313, null, -31, null], "600 K": [-402, -211, -62, null], "900 K": [-450, -259, -91, null]}, "seebeck_coefficient_by_axis_microvolt_per_K": {"a": {"300 K": [-360, -175, -51, null], "600 K": [-452, -258, -96, null], "900 K": [-496, -310, -134, null]}, "c": {"300 K": [null, null, -49, null], "600 K": [-448, -254, -93, null], "900 K": [-494, -305, -130, null]}}, "conductivity_over_relaxation_time_1e18_per_ohm_m_s": {"300 K": [0.079, 0.78, 7.3, null], "600 K": [0.076, 0.75, 7.2, null], "900 K": [0.077, 0.73, 7.0, null]}, "conductivity_over_relaxation_time_by_axis_1e18_per_ohm_m_s": {"a": {"300 K": [0.074, 0.74, 7.0, null], "600 K": [0.073, 0.72, 6.9, null], "900 K": [0.074, 0.71, 6.8, null]}, "c": {"300 K": [0.087, 0.85, 7.8, null], "600 K": [0.083, 0.82, 7.6, null], "900 K": [0.083, 0.79, 7.4, null]}}, "undoped_seebeck_coefficient_microvolt_per_K": {"600 K": -716, "900 K": -512}, "undoped_seebeck_coefficient_with_scattering_by_density_of_states_microvolt_per_K": {"600 K": -878, "900 K": -586}, "undoped_seebeck_coefficient_by_axis_microvolt_per_K": {"a": {"600 K": -684, "900 K": -494}, "c": {"600 K": -774, "900 K": -545}}, "undoped_conductivity_over_relaxation_time_1e18_per_ohm_m_s": {"600 K": 0.0003, "900 K": 0.016}, "undoped_conductivity_over_relaxation_time_by_axis_1e18_per_ohm_m_s": {"a": {"600 K": 0.0003, "900 K": 0.016}, "c": {"600 K": 0.00032, "900 K": 0.017}}, "undoped_carriers_of_each_sign_per_cm3": {"600 K": 3600000000000000.0, "900 K": 2e+17}, "fermi_level_above_the_conduction_band_bottom_eV": {"300 K": [-0.04, 0.03, 0.21, null], "600 K": [-0.14, -0.01, 0.2, null], "900 K": [-0.26, -0.07, 0.18, null]}, "conductivity_mass_in_electron_masses": {"300 K": [0.36, 0.36, 0.39, null], "600 K": [0.37, 0.37, 0.39, null], "900 K": [0.38, 0.38, 0.4, null]}, "seebeck_mass_in_electron_masses": {"300 K": [0.35, 0.35, 0.36, null], "600 K": [0.36, 0.36, 0.37, null], "900 K": [0.36, 0.36, 0.37, null]}, "highest_power_factor_over_relaxation_time_1e10_W_per_m_K2_s": {"300 K": 2.5, "600 K": 6.9, "900 K": 12}, "doping_at_that_power_factor_per_cm3": {"300 K": 2e+19, "600 K": 5e+19, "900 K": 1e+20}, "seebeck_coefficient_at_that_power_factor_microvolt_per_K": {"300 K": -134, "600 K": -134, "900 K": -135}, "gap_of_these_bands_eV": 1.04}, "structure": {"cell": {"a": 7.15, "c": 8.735}, "sites": [["Ag", "4a", 0, 0.1804, 0], ["Ag", "4a", 0, 0.7374, 0], ["Ag", "4b", 0.5, 0.7992, 0], ["Sb", "4b", 0.5, 0.2791, 0], ["O", "8d", 0.0866, 0.3047, 0.7337], ["O", "8d", 0.3042, 0.4842, 0.9799]], "relaxed_in": "r²SCAN", "starting_structure": "a calculated one from the Materials Project"}, "ground_state": {"method": "r²SCAN", "program": "dft", "energy_above_hull_meV_per_atom": 6, "magnetic_order": "none"}, "notes_on_the_results": {"notes": ["The bands are r²SCAN's, corrected by a fit to HSE06's own levels at 34 k-points. Near the edges the fit misses a point that is left out of it by about 6 meV, on average.", "The bands have a gap of 1.04 eV, against a gap of 0.23 eV in r²SCAN with spin–orbit coupling.", "Within 0.3 eV of their bottom, the conduction bands have minima at Γ (one valley).", "The sums count the calculated bands' states within 1.2 eV of the band edges, with BoltzTraP2's limit on the Fermi function's argument (fd._FD_XMAX) set to 60. For the second set, our script finds the mean squared velocity at each energy in bins of 0.005 meV, on up to eight randomly shifted k-meshes.", "BoltzTraP2 interpolated the bands from 213 k-points that symmetry leaves distinct, and misses further points near the edges by about 3 meV. The crystal's lattice planes lie up to 8.7 Å apart, so each k-point near a band edge was put on a line of 12 across the zone, at right angles to those planes. As a check, the sums were repeated with lines of half as many, and with a Fourier series that is smoother from one line to the next, each time with other random shifts. That changes the given tables of Seebeck coefficients and conductivities by 5% or less, with a coefficient's size taken as at least 86 μV/K and at most 500. Any that it changes by over 5%, or doesn't give, is null, as is an axis's coefficient wherever its conductivity is. So is any mass or power factor that rests on one, or itself changes by over 10%, or whose best doping isn't settled.", "The undoped values hang on the gap, and the coefficient above all on the assumption that electrons and holes have the same relaxation time. At 600 K they hold only for a perfect crystal, since a real one's defects can outnumber so few carriers. At 300 K so few carriers cross the gap that they aren't given.", "A Seebeck coefficient is also null where the Fermi level would lie over 0.5 eV beyond the gap, which wasn't calculated."]}, "run_times": {"this_property": ["r²SCAN+SOC single point with band energies, 9 runs (32 atoms, 48 k-points): from 70 s (bands at 4 k-points) to 2.8 min (bands at 36 k-points) on 16 vCPUs, summing to 18 min.", "Gaussian-process model of a hybrid's correction to the bands, 3 runs: 1 to 2 s each on 4 vCPUs (Intel Xeon), summing to 4 s.", "HSE06+SOC single point with band energies, 5 runs (32 atoms, 8 k-points, bands at 6 k-points, light settings): 5.5 to 8.6 min each on 32 vCPUs, summing to 37 min.", "BoltzTraP2, band interpolation and Boltzmann transport, 3 runs (32 atoms, 32 bands): from 24 s to 24 s (both of those: 213 irreducible k-points) on 4 vCPUs (Intel Xeon), summing to 72 s.", "BoltzTraP2, band interpolation and search for valleys (32 atoms, 32 bands, 74 irreducible k-points): 3 s on 4 vCPUs (Intel Xeon).", "Together these used 24 vCPU-hours."]}}